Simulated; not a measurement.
{"formula": "V3SeBr7", "space_group": "Cm", "property": "Bader charges", "method": {"name": "r²SCAN+U+rVV10 (U = 1 eV on V), with Bader's analysis of the density", "program": "our DFT code", "known_error": "In our tests on over 100 crystals, our DFT code's and VASP's mean charges of an element differed by 0.01 e in the median, and by about 0.3 e at most, in perchlorates, where our DFT code's match a calculation with all the electrons."}, "notes": ["A Bader charge is not an oxidation state: in a salt it's usually smaller, and in an alloy it also counts how the atoms share the space.", "Our own script averages the atoms' charges, and gives any maximum of the density on a bond between two like atoms of a non-metal or metalloid to those atoms.", "The remaining notes are on the crystal's structure and ground state.", "In our tests on five chlorides and bromides, the gap in r²SCAN with a U was up to 1.5 eV too narrow.", "r²SCAN+U+rVV10 can choose the wrong magnetic order, or give one to a crystal that really has none.", "With a U, an order of the d orbitals can distort a crystal far more than it really does."], "caution": "The crystal's structure or ground state is in some doubt; see the notes after the results.", "values": {"mean_charges_e": {"V": 1.57, "Se": -0.8, "Br": -0.56}, "mean_basin_volumes_Å3": {"V": 10.4, "Se": 30.5, "Br": 32.1}}, "structure": {"cell": {"a": 12.929, "b": 7.296, "c": 6.07, "beta": 90.46}, "sites": [["V", "2a", 0, 0, 0], ["V", "4b", 0.2462, 0.239, 0.9969], ["Se", "2a", 0.163, 0, 0.7663], ["Br", "2a", 0.3271, 0, 0.249], ["Br", "2a", 0.6674, 0, 0.7711], ["Br", "2a", 0.8305, 0, 0.2482], ["Br", "4b", 0.083, 0.2431, 0.2396], ["Br", "4b", 0.4129, 0.2541, 0.7712]], "relaxed_in": "r²SCAN+U+rVV10 (U = 1 eV on V)", "starting_structure": "a calculated one, made by putting other elements into a structure from the Materials Project or the Crystallography Open Database and relaxing it with the learned potential PET-OMat"}, "ground_state": {"method": "r²SCAN+U+rVV10", "program": "our DFT code", "energy_above_hull_meV_per_atom": 57, "magnetic_order": "ferromagnetic", "kind_of_order_is_decided_in_this_method": false}, "notes_on_the_results": {"notes": ["The remaining notes are on the crystal's structure and ground state.", "The crystal's relaxation began in space group P3m1 with 11 atoms in the primitive cell, and didn't keep that symmetry.", "The magnetic order is undecided, since an order that lay near or below parallel spins in rougher runs has no final run on this structure."]}, "run_times": {"this_property": ["Our DFT code, r²SCAN+U+rVV10 single point with Bader charges (22 atoms, 72 k-points, spin-polarised): 2.1 min on 16 vCPUs (AMD EPYC)."]}}